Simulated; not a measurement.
{"formula": "AgSe3", "space_group": "I4/mmm", "property": "orbital make-up of the electronic states", "method": {"name": "r²SCAN, with Löwdin's projections of the states", "program": "our DFT code", "known_error": "In our tests on 61 crystals, our DFT code and VASP agreed within 0.05 eV on a centre and 1 point on a share nine times in ten, but another choice of orbitals often changes a share by 10 to 60% of itself, and typically moves a centre by 0.1 eV, or by 0.3 for an early metal's d and 0.7 for a metal's p."}, "notes": ["Our DFT code projects the states on free atoms' orbitals, made orthogonal by Löwdin's method, and our own script averages over energy, so counts and shares are approximate.", "A shell's centre is the mean energy of the middle 80% of its filled states, over all its element's atoms, and its marks are the means around their 10% and 90% points. Its count includes its share of the bonds, so a formally empty shell has one too.", "Energies are from the Fermi level, and states are counted down to −12 eV, or −17 for Se 4p. A shell may have gaps between its marks, so its centre is a mean and needn't be a level. Weight in a distant band can pull a mark far out, and the centre too.", "Densities of states are of both spins, and are converged to about 5%, except beside narrow peaks and in dips. Those at the Fermi level are averaged over about 0.1 eV, so beside a steep edge they take in its tail.", "The rest of the states lies in shells that aren't named, such as most elements' outer s, or in no orbital, as between the atoms. Most metals' empty p shells aren't projected on, so their neighbours' counts and shares take in part of that weight.", "These states are calculated without spin–orbit coupling, which would split Se 4p."], "values": {"filled_shells": {"Ag 4d": {"electrons_per_atom": 9.7, "centre_eV": -4.04, "lower_mark_eV": -5.3, "upper_mark_eV": -2.6}, "Se 4p": {"electrons_per_atom": 4.2, "centre_eV": -3.61, "lower_mark_eV": -6.7, "upper_mark_eV": -0.8}}, "states_at_the_fermi_level_per_eV_per_atom": 0.45, "mean_states_per_eV_per_atom_in_ranges_from_the_fermi_level": {"−1.5 to 0 eV": 0.53, "−0.3 to 0 eV": 0.47, "0 to 0.3 eV": 0.46, "0 to 1.5 eV": 0.35}, "shares_at_the_fermi_level_percent": {"Se 4p": 81, "Ag 4d": 12, "the rest": 7}, "states_at_the_fermi_level_per_eV_per_atom_of_its_element": {"Ag 4d": 0.22, "Se 4p": 0.49}}, "structure": {"cell": {"a": 5.512, "c": 5.589}, "sites": [["Ag", "2a", 0, 0, 0], ["Se", "2b", 0, 0, 0.5], ["Se", "4c", 0, 0.5, 0]], "relaxed_in": "r²SCAN", "starting_structure": "a calculated one from the Alexandria database"}, "ground_state": {"method": "r²SCAN", "program": "our DFT code", "energy_above_hull_meV_per_atom": 102, "magnetic_order": "none"}, "notes_on_the_results": {"notes": ["Within 1.5 eV of the Fermi level the density of states, per eV and atom and averaged over about 0.1 eV, is highest (0.66) at −1.35 eV. Within 1.5 eV of the Fermi level it is lowest (0.24) at +1.20 eV.", "The remaining notes are on the crystal's structure and ground state.", "The crystal's structure is within 0.1 Å of space group Im-3m."]}, "run_times": {"this_property": ["Our DFT code, r²SCAN single point with density of states (4 atoms, 9×9×9 k-mesh, 17×17×17 k-mesh for the density of states): 33 s on 4 vCPUs (Intel Xeon)."]}}